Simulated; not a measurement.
{"formula": "YBiFe2O6", "space_group": "R3", "property": "orbital make-up of the electronic states", "method": {"name": "r²SCAN+U (U = 2.5 eV on Fe), with Löwdin's projections of the states", "program": "our DFT code", "known_error": "In our tests on eleven compounds of Cr to Ni, VASP's U, which acts on other orbitals than our DFT code's, gave the d states 1 to 9 points more of the valence edge, in one made the lowest empty state another band's, and moved the d states' centre up by up to 0.4 eV and the anion's p down by up to 0.6 in the five where those were compared, while another choice of orbitals often changes a share by 10 to 60% of itself."}, "notes": ["Our DFT code projects the states on free atoms' orbitals, made orthogonal by Löwdin's method, and our own script averages over energy, so counts and shares are approximate.", "A shell's centre is the mean energy of the middle 80% of its filled states, over all its element's atoms, and its marks are the means around their 10% and 90% points. Its count includes its share of the bonds, so a formally empty shell has one too.", "What a shell has below the lowest energy that is counted, as in the 2s bands of N, O and F, is left out, so its count can be short.", "Energies are from the valence-band top, and states are counted down to −12 eV, or −17 for Bi 6s. A shell may have gaps between its marks, so its centre is a mean and needn't be a level. Weight in a distant band can pull a mark far out, and the centre too.", "The U lowers the filled states of the shell that it acts on and raises the empty ones, so these figures depend on its size.", "The shares of the highest filled and the lowest empty state are means over any states that are degenerate with them. Those within 0.3 eV can differ, since a flatter band nearby can outweigh that state.", "The rest of the states lies in shells that aren't named, such as most elements' outer s, or in no orbital, as between the atoms. Most metals' empty p shells aren't projected on, so their neighbours' counts and shares take in part of that weight.", "The d shell of Y is wide enough to take in part of the neighbours' states, so its weight in the filled states can be too high.", "These states are calculated without spin–orbit coupling, which would split Bi 6p.", "The remaining notes are on the crystal's structure and ground state.", "In our tests on oxides, the gap in r²SCAN with a U missed measured ones by 0.5 eV on average, and was about as often too wide as too narrow.", "With spin–orbit coupling a gap in r²SCAN+U is usually too narrow, so it needn't be nearer the real one than the gap without.", "r²SCAN+U can choose the wrong magnetic order, or give one to a crystal that really has none."], "values": {"filled_shells": {"Y 4d": {"electrons_per_atom": 1.1, "centre_eV": -3.38, "lower_mark_eV": -5.9, "upper_mark_eV": -1.5}, "Bi 6s": {"electrons_per_atom": 1.8, "centre_eV": -8.32, "lower_mark_eV": -9.8, "upper_mark_eV": -0.6}, "Bi 6p": {"electrons_per_atom": 1.3, "centre_eV": -3.91, "lower_mark_eV": -5.9, "upper_mark_eV": -2.0}, "Fe 3d": {"electrons_per_atom": 5.7, "centre_eV": -5.7, "lower_mark_eV": -6.8, "upper_mark_eV": -1.7}, "O 2p": {"electrons_per_atom": 5.1, "centre_eV": -2.82, "lower_mark_eV": -5.6, "upper_mark_eV": -0.9}}, "shares_within_0.3_eV_of_the_valence_band_top_percent": {"O 2p": 77, "Bi 6s": 11, "Fe 3d": 8, "Bi 6p": 1, "Y 4d": 1, "the rest": 2}, "shares_within_0.3_eV_of_the_conduction_band_bottom_percent": {"Fe 3d": 88, "O 2p": 7, "Bi 6p": 2, "Y 4d": 1, "the rest": 2}, "shares_of_the_highest_filled_state_percent": {"O 2p": 78, "Bi 6s": 14, "Bi 6p": 2, "Y 4d": 2, "Fe 3d": 2, "the rest": 2}, "shares_of_the_lowest_empty_state_percent": {"Fe 3d": 73, "Bi 6p": 14, "O 2p": 9, "the rest": 3}}, "structure": {"cell": {"a": 5.507, "c": 13.753}, "sites": [["Y", "3a", 0, 0, 0], ["Bi", "3a", 0, 0, 0.5004], ["Fe", "3a", 0, 0, 0.224], ["Fe", "3a", 0, 0, 0.7265], ["O", "9b", 0.076, 0.3515, 0.292], ["O", "9b", 0.0971, 0.7487, 0.7939]], "relaxed_in": "r²SCAN+U (U = 2.5 eV on Fe)", "starting_structure": "a calculated one from the Open Quantum Materials Database"}, "ground_state": {"method": "r²SCAN+U", "program": "our DFT code", "energy_above_hull_meV_per_atom": 41, "magnetic_order": "ferrimagnetic"}, "notes_on_the_results": {"notes": ["The remaining notes are on the crystal's structure and ground state.", "Its opposed Fe moments are equal, as in an antiferromagnet, and it counts as ferrimagnetic only because no symmetry relates their sites."]}, "run_times": {"this_property": ["Our DFT code, r²SCAN+U single point with density of states (10 atoms, 6×6×6 k-mesh, 12×12×12 k-mesh for the density of states, spin-polarised): 46 s on 16 vCPUs (AMD EPYC)."]}}